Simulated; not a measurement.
{"formula": "Ta2FeIr9", "space_group": "P4/mmm", "property": "magnetic ground state among collinear orders", "method": {"name": "r²SCAN", "program": "dft", "known_error": "On metals of V to Ni other than oxides and halides in our tests, it told rightly whether a magnet has a net moment or is an antiferromagnet in 82 of 96, made strong magnets' net moments 14% too large on average, and gave moments to 13 of 22 that have no magnetic order. Its competing phases and elements may have used any of our builds. Put on one zero, their energies agreed within 0.13 meV per atom in nine of ten, but about one magnetic run in fifty ended in another state."}, "notes": ["The moments are spins alone, and a site's is that within a sphere whose radius is about 0.4 of its atom's shortest bond.", "A label such as Ir1 counts that element's sites, in the structure's order.", "The values with spin–orbit coupling rest on a further run, with no atom moved and the spins started along c. All the others leave it out.", "r²SCAN puts the magnetic metals Cr, Fe and Co too low in energy beside many of their compounds, so one that has been made can seem unstable, most of all where that element is among its competing phases.", "Plain r²SCAN's moments in the antiferromagnetic metals that we tested were about right where the measured ones are large, but 1 to 2 μB too high where those are about 2 μB or less. Plain r²SCAN also gives moments, small or large, to many metals that have no magnetic order."], "caution": "Some of these results are doubtful; see the notes after them.", "values": {"magnetic_order": "antiferromagnetic", "kind_of_order_is_decided_in_this_method": false, "net_moment_μB_per_formula_unit": 0.0, "site_moments_μB": {"Fe": [3.38, -3.38], "Ir1": [0.15, -0.15], "Ir4": [0.13, -0.13]}, "with_spin_orbit": {"sizes_of_spin_moments_μB": {"Fe": 3.35}}, "without_it_on_the_same_k_points": {"sizes_of_spin_moments_μB": {"Fe": 3.36}}, "list_of_orders": [{"order": "the ground state's order (spins opposed in none of the Fe–Fe pairs at 3.88 Å and all at 11.58 Å)", "energy_meV_per_magnetic_atom": -10.0}, {"order": "spins opposed in all of the Fe–Fe pairs at 3.88 Å and all at 11.58 Å", "energy_meV_per_magnetic_atom": -1.6}, {"order": "parallel spins", "energy_meV_per_magnetic_atom": 0}, {"order": "spins opposed in all of the Fe–Fe pairs at 3.88 Å and none at 11.58 Å", "energy_meV_per_magnetic_atom": 0.2}]}, "structure": {"cell": {"a": 3.879, "c": 11.577}, "sites": [["Ta", "2g", 0, 0, 0.3285], ["Fe", "1a", 0, 0, 0], ["Ir", "1c", 0.5, 0.5, 0], ["Ir", "2e", 0, 0.5, 0.5], ["Ir", "2h", 0.5, 0.5, 0.3325], ["Ir", "4i", 0, 0.5, 0.1639]], "relaxed_in": "r²SCAN", "starting_structure": "a calculated one from the Alexandria database"}, "ground_state": {"method": "r²SCAN", "program": "dft", "energy_above_hull_meV_per_atom": 14}, "notes_on_the_results": {"notes": ["By their coarse meshes of k-points, the list's energies can be several meV off.", "The magnetic order is undecided, since the lowest states are too close to rank with confidence. One of them has a net moment of 3.9 μB per formula unit, and the values are for another. Spins are parallel out to 10.97 Å, and opposed in all of the Fe–Fe pairs at 11.58 Å and in none at 11.64 Å. The spins form alternating (001) layers, 11.6 Å apart.", "This is the lowest state found from seven collinear starts. The list's distances and energies, per Fe, are from rougher runs with fewer k-points, on the structure relaxed from parallel spins. With the full k-points, and relaxed only where that promised a gain, this state lies 2.8 meV per Fe below parallel spins. Relaxing this order promised next to no gain, so its structure is the one to which the parallel start relaxed. The list leaves out further states, from +27 up."]}}